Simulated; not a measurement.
{"material": "amorphous SiO₂/largely crystalline HfO₂ with an oxide layer of 75% Gd and 25% Zr", "family": "dipole layers between amorphous silica and largely crystalline hafnia", "design": {"dopant": "Zr", "codopant": "Gd", "share": 75}, "added_cations_1e14_per_cm2": {"Gd": 5.44, "Zr": 1.81}, "method": "Learned potentials made this structure. NEP89 quenched the two films, and PET-MAD relaxed them, and then, with every mass set to 25 u, melted the middle of the stack at 5000 K, held it at 3200 K for 4.5 ps, cooled it to 1400 K in 9 ps and then to 100 K, and relaxed it. r²SCAN in VASP at 420 eV (PAW, Γ point, dipole correction) then relaxed it for up to 12 steps, towards 0.12 eV/Å. Atoms tagged 0 stayed where the potentials put them, and those tagged 2 moved as one body. A threshold shift is the vacuum step of a blank, which is the same stack with a layer of HfO₂, less this stack's. The learned potential is poor for open 4f shells, so it melted Y in place of Gd, and only the DFT relaxation tells the two apart. There Gd is trivalent, with its 4f electrons held in the core, so their levels are left out of the gap. Our DFT code has no PAW file of Eu, Gd or Yb with 4f in the core, so VASP calculated these cells. The undoped ones are our DFT code's.", "check_against_measurements": "This method missed its check: for six elements, differences between mean shifts were 0.32 V off, where 0.25 was allowed and predicting no change gives 0.44. That supports a large change's direction, and not its size. The other quantities are unchecked. Measured with Gd alone, in other stacks: about −0.35 V from a cap of unknown dose, though +0.11 V without the gate's silicon overlayer (Caraveo-Frescas et al., Applied Physics Letters, 2012). No measured shift was compared for Zr.", "limits": "There is no silicon channel, gate metal or fixed charge, and the layer was put at the interface by hand. The potentials have no explicit long-range electrostatics. PET-MAD's energies favour large dipoles more than r²SCAN's do, so it probably exaggerates differences between layers. The slab's free faces can set its gap. The melt's height is fixed by an assumed volume for each oxide, which the added thickness mostly repeats.", "note": "This is one small glass. Its step scatters from glass to glass by 0.6 to 1.2 V, depending on the layer, so only the mean of many is a prediction. A state's shares are of its weight inside VASP's PAW spheres, and another division would give other shares.", "zero_of_the_shifts": "The blank only adds HfO₂ to HfO₂, which should shift nothing, yet its vacuum step lies 0.26 ± 0.05 V from that of the stack with no layer, for an unknown cause. So the zero of these shifts is unsure by about that much, and those from the blank were mostly more negative than the measured ones. This layer's mean shift is negative from the blank and positive from the stack with no layer, so the calculation doesn't show which way it moves a threshold.", "threshold_shift_of_all_cells_V": {"mean": -0.244, "standard_error": 0.07, "cells": 128, "mean_from_the_stack_with_no_layer": 0.021}, "r2SCAN": {"vacuum_step_hafnia_less_silica_eV": -3.042, "slab_gap_eV": 2.721, "highest_filled_state_shares": {"Si": 0.01, "O": 0.92, "Hf": 0.01, "Zr": 0.0, "Gd": 0.06}, "lowest_empty_state_shares": {"Si": 0.0, "O": 0.14, "Hf": 0.86, "Zr": 0.0, "Gd": 0.0}, "threshold_shift_V": 1.201, "largest_force_left_eV_per_angstrom": 0.12, "dopants": {"Gd": {"effective_coordination_number": 4.69, "oxygen_bond_angstrom": 2.275, "share_of_its_oxygens_on_Si": 0.61, "share_of_its_oxygens_on_Hf": 0.39}, "Zr": {"effective_coordination_number": 5.51, "oxygen_bond_angstrom": 2.075, "share_of_its_oxygens_on_Si": 0.5, "share_of_its_oxygens_on_Hf": 0.42}}, "Si_O_Si_bridges": 39, "oxygens_on_one_Si": 18, "O_O_bonds": 0}, "structure_from_the_learned_potentials": {"cell_angstrom": [10.5, 10.5, 29.0], "elements": "Si O O O O Si Si O O O Si O Si O O Si Si O Si Si O O O O O O O Si O O Si O O O O O O O Si O Si Si O O Si O Si O O O O Si O O O O Si O O O Si O O Si O O Si O O Si Si Si O O O O Hf O O Hf Hf O O O O O Hf O O O O O Hf O O O Hf O O O O O O Hf O O Hf Hf Hf O O O O O Hf O O Hf Hf Hf O O Hf O O Hf O O O O Hf Hf O O Hf O Hf O Hf Hf O Hf Hf O O Zr O O O Zr O O O O O O O Gd O Gd Gd Gd Gd O Gd", "tags": "111110100100100011010101010011010011110010011010100100100001111001011011112111211211121112121122212211112122121221111112222221212122112222122222111111111111111111111", "positions_angstrom": [[1.462, 4.655, 11.625], [6.819, 9.413, 12.144], [0.907, 8.477, 11.622], [7.944, 1.162, 15.886], [9.422, 2.652, 12.714], [1.683, 9.349, 5.864], [9.142, 6.947, 9.565], [3.358, 4.165, 8.46], [4.925, 0.256, 5.622], [8.361, 8.327, 10.053], [9.61, 0.079, 6.049], [5.833, 0.377, 8.089], [3.629, 1.231, 11.379], [0.012, 7.313, 8.741], [5.95, 8.423, 5.292], [5.747, 9.278, 8.358], [8.277, 2.207, 9.946], [0.481, 0.553, 12.004], [7.364, 8.308, 6.136], [2.492, 1.901, 14.281], [2.105, 6.207, 7.708], [0.491, 5.256, 12.797], [8.967, 1.576, 5.87], [1.256, 3.064, 11.579], [4.511, 8.769, 7.413], [5.724, 8.87, 9.897], [7.072, 8.589, 7.72], [4.584, 9.181, 5.819], [9.857, 2.122, 10.207], [2.921, 10.276, 11.41], [1.116, 0.447, 8.169], [3.199, 1.92, 12.808], [8.209, 4.13, 6.561], [3.106, 8.949, 5.141], [7.74, 4.512, 13.497], [2.929, 4.966, 12.195], [7.642, 0.872, 10.642], [2.717, 0.456, 15.058], [8.014, 2.541, 6.793], [8.266, 6.064, 8.461], [6.688, 1.043, 14.837], [0.682, 6.831, 7.336], [0.907, 7.991, 6.258], [7.146, 1.18, 13.298], [6.698, 0.557, 11.894], [1.533, 2.036, 8.154], [10.482, 2.065, 11.699], [8.243, 2.182, 8.364], [1.431, 5.2, 10.071], [2.145, 10.183, 7.176], [6.48, 2.259, 6.385], [1.339, 9.933, 11.17], [10.131, 0.107, 7.606], [10.202, 5.732, 6.68], [5.208, 0.975, 11.542], [7.892, 6.78, 5.967], [8.597, 5.654, 6.911], [3.987, 2.076, 7.194], [8.492, 9.428, 5.729], [9.188, 6.088, 10.941], [4.102, 6.731, 16.882], [3.838, 6.152, 10.04], [7.479, 3.497, 10.452], [5.31, 1.259, 6.826], [0.48, 10.253, 5.17], [3.444, 1.983, 9.922], [3.064, 2.584, 8.392], [1.148, 10.245, 9.594], [4.159, 7.238, 12.602], [2.675, 5.5, 9.027], [4.143, 5.915, 11.679], [6.944, 8.358, 10.851], [3.227, 3.108, 15.104], [6.766, 2.693, 19.353], [2.016, 9.396, 22.045], [9.106, 10.484, 18.2], [7.342, 9.575, 18.103], [5.713, 10.247, 15.032], [9.014, 9.396, 22.044], [2.948, 3.921, 16.892], [2.11, 6.235, 19.627], [3.766, 9.07, 23.858], [3.292, 7.99, 19.815], [2.695, 6.358, 17.674], [0.364, 0.114, 20.222], [2.011, 1.423, 21.844], [10.411, 4.134, 18.327], [9.164, 5.817, 18.02], [6.482, 6.623, 14.832], [5.515, 4.144, 22.044], [7.319, 0.287, 20.189], [9.016, 4.148, 22.047], [5.378, 7.543, 19.821], [3.436, 0.317, 20.086], [3.764, 1.377, 23.798], [0.264, 6.629, 23.808], [3.766, 0.009, 22.327], [8.963, 2.744, 18.034], [7.265, 6.628, 23.803], [2.016, 4.148, 22.042], [0.516, 7.794, 19.493], [7.516, 8.072, 19.559], [4.237, 2.803, 20.098], [5.454, 1.06, 19.691], [0.268, 3.818, 23.857], [5.282, 6.574, 18.082], [5.515, 7.924, 23.434], [0.264, 0.011, 22.328], [5.506, 4.303, 19.474], [7.264, 3.818, 23.859], [0.167, 5.386, 20.161], [0.264, 9.072, 23.857], [9.013, 1.424, 21.847], [3.987, 5.551, 20.247], [8.033, 6.385, 16.092], [1.906, 9.839, 17.576], [9.508, 6.183, 14.895], [9.191, 1.336, 19.623], [9.124, 6.854, 19.714], [9.014, 7.924, 23.434], [9.016, 6.675, 21.85], [3.766, 6.628, 23.806], [5.514, 2.672, 23.433], [5.512, 1.423, 21.847], [0.264, 1.378, 23.8], [2.341, 2.253, 19.72], [7.263, 9.069, 23.858], [5.39, 9.37, 18.986], [5.513, 6.671, 21.85], [4.223, 8.163, 16.138], [9.015, 2.673, 23.433], [2.014, 7.925, 23.437], [5.935, 0.83, 17.699], [5.893, 2.41, 15.278], [0.265, 5.263, 22.334], [5.516, 9.394, 22.042], [3.766, 5.262, 22.332], [7.266, 1.377, 23.804], [1.817, 9.394, 19.445], [7.266, 5.26, 22.332], [2.014, 6.675, 21.853], [2.015, 2.673, 23.43], [7.266, 0.011, 22.33], [3.765, 3.819, 23.857], [0.298, 2.622, 19.718], [7.014, 2.679, 17.122], [7.087, 5.506, 20.178], [5.403, 4.918, 12.145], [2.086, 4.218, 18.926], [7.473, 5.047, 11.663], [7.436, 4.434, 16.256], [2.833, 1.978, 17.799], [0.88, 2.06, 14.515], [7.767, 8.258, 16.778], [6.696, 6.973, 11.566], [4.12, 5.464, 15.861], [5.053, 3.761, 17.643], [9.897, 3.96, 14.285], [0.867, 4.072, 16.609], [0.525, 0.081, 15.754], [5.409, 8.232, 13.971], [10.46, 7.436, 13.202], [5.682, 4.494, 14.439], [0.172, 8.952, 14.667], [3.991, 10.382, 16.684]]}, "structure_after_r2SCAN": {"cell_angstrom": [10.5, 10.5, 29.0], "elements": "Si O O O O Si Si O O O Si O Si O O Si Si O Si Si O O O O O O O Si O O Si O O O O O O O Si O Si Si O O Si O Si O O O O Si O O O O Si O O O Si O O Si O O Si O O Si Si Si O O O O Hf O O Hf Hf O O O O O Hf O O O O O Hf O O O Hf O O O O O O Hf O O Hf Hf Hf O O O O O Hf O O Hf Hf Hf O O Hf O O Hf O O O O Hf Hf O O Hf O Hf O Hf Hf O Hf Hf O O Zr O O O Zr O O O O O O O Gd O Gd Gd Gd Gd O Gd", "tags": "111110100100100011010101010011010011110010011010100100100001111001011011112111211211121112121122212211112122121221111112222221212122112222122222111111111111111111111", "positions_angstrom": [[1.523, 4.677, 11.62], [6.902, 9.518, 12.094], [1.126, 8.47, 11.571], [8.178, 1.265, 15.715], [9.542, 2.635, 12.7], [1.683, 9.349, 5.864], [9.149, 6.967, 9.531], [3.358, 4.165, 8.46], [4.925, 0.256, 5.622], [8.397, 8.354, 10.023], [9.61, 0.079, 6.049], [5.833, 0.377, 8.089], [3.761, 1.262, 11.296], [0.012, 7.313, 8.741], [5.95, 8.423, 5.292], [5.747, 9.278, 8.358], [8.409, 2.195, 9.92], [0.664, 0.567, 11.999], [7.364, 8.308, 6.136], [2.622, 1.98, 14.14], [2.105, 6.207, 7.708], [0.543, 5.295, 12.76], [8.967, 1.576, 5.87], [1.352, 3.088, 11.564], [4.511, 8.769, 7.413], [5.755, 8.838, 9.902], [7.072, 8.589, 7.72], [4.584, 9.181, 5.819], [9.987, 2.105, 10.181], [3.094, 10.289, 11.353], [1.116, 0.447, 8.169], [3.342, 1.999, 12.687], [8.209, 4.13, 6.561], [3.106, 8.949, 5.141], [7.787, 4.56, 13.395], [3.002, 4.983, 12.173], [7.792, 0.825, 10.546], [2.836, 0.52, 14.857], [8.014, 2.541, 6.793], [8.266, 6.064, 8.461], [6.899, 1.147, 14.682], [0.682, 6.831, 7.336], [0.907, 7.991, 6.258], [7.315, 1.308, 13.147], [6.822, 0.64, 11.786], [1.533, 2.036, 8.154], [10.605, 2.061, 11.681], [8.243, 2.182, 8.364], [1.445, 5.223, 10.078], [2.145, 10.183, 7.176], [6.48, 2.259, 6.385], [1.507, 9.942, 11.142], [10.131, 0.107, 7.606], [10.202, 5.732, 6.68], [5.351, 1.085, 11.423], [7.892, 6.78, 5.967], [8.597, 5.654, 6.911], [3.987, 2.076, 7.194], [8.492, 9.428, 5.729], [9.237, 6.141, 10.925], [4.223, 6.924, 16.649], [3.847, 6.192, 9.986], [7.62, 3.461, 10.498], [5.31, 1.259, 6.826], [0.48, 10.253, 5.17], [3.492, 1.995, 9.878], [3.064, 2.584, 8.392], [1.216, 10.252, 9.591], [4.201, 7.277, 12.509], [2.675, 5.5, 9.027], [4.164, 5.958, 11.6], [7.007, 8.414, 10.853], [3.438, 3.17, 14.935], [6.939, 2.974, 19.08], [2.26, 9.688, 21.745], [9.39, 10.642, 17.941], [7.569, 9.827, 17.818], [5.942, 10.354, 14.89], [9.258, 9.688, 21.744], [3.095, 4.045, 16.653], [2.343, 6.482, 19.362], [4.01, 9.362, 23.558], [3.574, 8.22, 19.581], [2.814, 6.726, 17.476], [0.65, 0.377, 19.951], [2.256, 1.715, 21.544], [10.604, 4.361, 18.118], [9.381, 6.044, 17.812], [6.536, 6.668, 14.77], [5.759, 4.436, 21.744], [7.573, 0.567, 19.897], [9.26, 4.44, 21.747], [5.654, 7.754, 19.521], [3.698, 0.562, 19.839], [4.009, 1.669, 23.498], [0.508, 6.921, 23.508], [4.011, 0.301, 22.027], [9.207, 2.913, 17.825], [7.509, 6.92, 23.503], [2.26, 4.44, 21.742], [0.766, 8.06, 19.278], [7.781, 8.32, 19.281], [4.448, 3.061, 19.815], [5.682, 1.33, 19.424], [0.512, 4.11, 23.557], [5.445, 6.716, 17.817], [5.759, 8.215, 23.134], [0.508, 0.303, 22.028], [5.683, 4.566, 19.152], [7.508, 4.11, 23.559], [0.402, 5.65, 19.898], [0.508, 9.363, 23.557], [9.257, 1.716, 21.547], [4.193, 5.779, 19.981], [8.128, 6.542, 15.958], [2.119, 9.981, 17.379], [9.561, 6.294, 14.77], [9.478, 1.521, 19.342], [9.414, 7.167, 19.429], [9.258, 8.216, 23.134], [9.26, 6.967, 21.55], [4.01, 6.92, 23.506], [5.758, 2.964, 23.133], [5.757, 1.715, 21.547], [0.509, 1.67, 23.5], [2.555, 2.506, 19.484], [7.507, 9.361, 23.558], [5.648, 9.568, 18.709], [5.757, 6.963, 21.55], [4.384, 8.333, 15.898], [9.259, 2.964, 23.133], [2.258, 8.217, 23.138], [6.151, 1.045, 17.481], [6.104, 2.508, 15.132], [0.509, 5.555, 22.035], [5.76, 9.686, 21.742], [4.01, 5.553, 22.032], [7.51, 1.668, 23.504], [2.111, 9.614, 19.232], [7.51, 5.552, 22.032], [2.258, 6.967, 21.553], [2.259, 2.964, 23.13], [7.51, 0.302, 22.03], [4.009, 4.11, 23.558], [0.52, 2.874, 19.5], [7.237, 2.842, 16.917], [7.241, 5.78, 19.897], [5.463, 4.981, 11.977], [2.298, 4.452, 18.668], [7.526, 5.089, 11.583], [7.688, 4.571, 16.13], [3.001, 2.149, 17.594], [1.038, 2.196, 14.44], [7.917, 8.455, 16.549], [6.845, 7.11, 11.746], [4.122, 5.628, 15.671], [5.202, 3.947, 17.354], [9.962, 4.019, 14.264], [1.033, 4.262, 16.406], [0.565, 0.153, 15.603], [5.568, 8.298, 13.766], [10.387, 7.501, 12.994], [5.685, 4.57, 14.284], [0.089, 9.062, 14.471], [4.188, 10.535, 16.453]]}, "run_times": ["melt and quench of 2 cells with the learned potential PET-MAD, 64 runs (165 atoms): 2,067 to 12,737 s each on 4 vCPUs (AMD EPYC, Intel Xeon).", "r²SCAN relaxation in VASP, 128 runs (165 atoms): 1,001 to 4,158 s each on 16 vCPUs (AMD EPYC, Intel Xeon).", "HSE06 single point in VASP, 4 runs (165 atoms): 1,374 to 1,859 s each on 16 vCPUs (AMD EPYC, Intel Xeon)."]}